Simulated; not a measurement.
{"formula": "Cu2ZnSnSeS3", "space_group": "P1", "property": "electronic permittivity and Born charges", "method": {"name": "HSE06 perturbation theory, with the ions held, on the structure from r²SCAN", "program": "dft", "known_error": "In our tests of HSE06 on 19 crystals without moments, the electronic permittivity was typically 2% from the measured one, and at worst 35% too low."}, "notes": ["The structure's stability wasn't tested in HSE06.", "The values leave out spin–orbit coupling.", "The remaining notes are on the crystal's structure and ground state.", "r²SCAN puts Cu's and Ag's filled d levels too high, so such a compound's gap is typically 0.6 to 1.1 eV too narrow, and can close."], "caution": "Some of these results are doubtful; see the notes after them.", "structure": {"cell": {"a": 5.484, "b": 5.479, "c": 6.722, "alpha": 114.16, "beta": 114.22, "gamma": 89.84}, "sites": [["Cu", "1a", 0, 0, 0], ["Cu", "1a", 0.2061, 0.736, 0.4715], ["Zn", "1a", 0.4732, 0.5179, 0.9916], ["Sn", "1a", 0.7311, 0.2601, 0.4845], ["Se", "1a", 0.5979, 0.1151, 0.7468], ["S", "1a", 0.1143, 0.6496, 0.7428], ["S", "1a", 0.3364, 0.3847, 0.2277], ["S", "1a", 0.8604, 0.8702, 0.2272]], "relaxed_in": "r²SCAN", "starting_structure": "a calculated one from the Materials Project"}, "values": {"electronic_permittivity": null, "refractive_index": null, "principal_refractive_indices": null, "birefringence": null, "reflectance_below_the_gap": null, "electronic_polarisability_Å3_per_formula_unit": null, "electronic_permittivity_tensor": null, "born_charges_e": null}, "ground_state": {"method": "r²SCAN", "program": "dft", "energy_above_hull_meV_per_atom": 13, "magnetic_order": "none"}, "notes_on_the_results": {"notes": ["The numbers that follow are only as calculated, and are too unsure to count as results. The response to a field didn't converge with the k-points of our usual mesh, and no finer one was run.", "Electronic permittivity ε∞, with the ions held: principal values of 7.11, 7.21 and 7.24, with a mean of 7.19. Well below the gap and above the vibrations, the mean gives a refractive index of 2.681, and the birefringence is 0.025.", "Born charges in e, as means over directions, with their range over an element's sites: Cu +0.83, Zn +2.10, Sn +3.14, Se −1.52, S −1.81 to −1.77.", "Where the gap without exact exchange is narrow or closed, as it is here, HSE06's electronic permittivity can be far off."]}, "run_times": {"this_property": ["HSE06 single point (8 atoms, 4×4×4 k-mesh): 44 s on 16 vCPUs (AMD EPYC).", "HSE06 DFPT permittivity and Born charges with their ground state (8 atoms, 4×4×4 k-mesh): 11 min on 16 vCPUs (AMD EPYC).", "Together these used 3.1 vCPU-hours."]}}